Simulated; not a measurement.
{"film": "amorphous In–Ga–Zn oxide (In:Ga:Zn = 1:3:2)", "defect": "an oxygen vacancy", "series": "Oxygen vacancies in amorphous In–Ga–Zn oxide (In:Ga:Zn = 1:3:2), from site to site", "method": "Plane-wave PAW DFT in our DFT code, at the one k-point (¼, ¼, ¼) and at the film's own fixed lattice. r²SCAN found the structures, with the middle of a smooth cutoff at 330 eV in the searches and then at 540 eV. HSE06, DD-PBE0 and HISS are single points at those structures, at 510 eV. DD-PBE0 has 1/ε∞ = 0.294 of exact exchange, by the film's calculated ε∞, and HISS is a double range-separated hybrid. An even number of electrons was relaxed without spin, and then tested for a lower magnetic state in r²SCAN, but in the hybrids only at saddles with a narrow gap. \"HSE06, relaxed\" is no single point, but has each structure converged again in HSE06. At each charge DFT relaxed starting structures about the site, and for a full shell that stayed there a learned potential proposed more. The lowest form at the site was taken, which needn't be the lowest in the cell. Where hops were searched, it then settled, step by step, into any lower minimum that it reaches with its electrons kept, either over less than 0.2 eV or, if that minimum is no hop away, by a way no higher than its lowest hop. Values are for the settled form unless they say otherwise. A vacancy lies at that O site of the perfect film which is left over when all O are matched to those by the least movement, so it can move while trapped electrons stay on some of the same metals. An ionised one often settles at another site, and its main level then includes that move. Annealing, which wasn't done, would let an ionised one find lower sites and the glass close up further about it, and so raise its levels. A formation energy has the Fermi level at the conduction edge, counts O from ½O₂ and H from ½H₂ at rest, and has Kumagai and Oba's correction for a charge's images. A level (q/q′) is the Fermi level at which those charges tie. Levels are counted from the same method's conduction edge in the perfect cell, with its atoms at rest, so a negative one is in the gap and a positive one in the band. That edge is at Γ, from a 2×2×2 mesh. Electrons that spread over more than a quarter of the atoms are the band's, and give no value. Atoms' shares and charges, lengths and harmonic wavenumbers are r²SCAN's. A free energy adds the ideal gas and three modes for each atom that comes or goes, and no other change in the film's vibrations or edges. To see whether the glass itself had relaxed, each full shell's form was undone, with any missing O put back in the best of up to 25 holes. A form one hop away wasn't, and may include such a gain. It's the end of one of the lowest few hops, and others may end lower. In, Ga and Zn count as bonded to O within 2.65, 2.35 and 2.5 Å, and to H within 2.45, 2.2 and 2.25. A bond to O is broken or made if it passes that by 0.15 Å on both sides. Coordinates are in Å from the O, the vacant site, the H or the middle of two H.", "film's_making": "The film is modelled by 8 cubic, periodic and stoichiometric cells of 168 atoms, with no surface and no hydrogen of their own. A learned potential cooled each from a melt, at 10 K/ps from 1,900 to 700 K, at no pressure. r²SCAN relaxed the cells to zero pressure, though a cube keeps a shear stress of about 1 GPa, and aged them: it put a vacancy (neutral, and +2) or a proton at each O, or a hydride beside each metal atom, relaxed, undid that and relaxed again, and kept any form that was over 0.04 eV lower with no O–O or metal–metal bond. A wider search can still find lower ones. A sputtered or ALD film isn't made so, and its structure may differ.", "known_errors": "At 34 sites r²SCAN's search was repeated with twice the effort and another seed. Of their 60 forms, 49 kept their energy within 0.05 eV. Seven came out lower, by up to 0.4 eV (about 30% of r²SCAN's gap), and four higher, by up to 0.75. Forms in five compositions were relaxed again in cells eight times as large, in r²SCAN at the lower cutoff and with no new search. Some bare vacancies then gave their electrons to the band, and fell by 0.4 to 1.5 eV (30% of r²SCAN's gap or more), so the small cell can hold forms that a film wouldn't. They were all three neutral ones whose filled level lay within 0.3 eV of the conduction edge, three of 13 from there to 0.7, and seven of nine at +1 within 0.6, but none of 13 deeper forms. With electrons kept at the defect, 39 levels moved by 0.05 eV (root mean square; 4% of that gap), and 81 formation energies by 0.06, but 20 others, in which more than five atoms move over 0.5 Å, by 0.18 (15%). At the same structures, 16 r²SCAN levels differed in VASP by 0.04 eV, and 40 formation energies by 0.07 (root mean squares; 3 and 5% of the gap). From each method's conduction edge, 29 levels lay on average 0.57 eV higher in r²SCAN than in the RPA with G₀W₀'s edge, and 0.40 higher in HSE06 (19 and 14% of G₀W₀'s gap). DD-PBE0's and HISS's differed from the RPA's by 2 and 5% of it (root mean squares), though their gaps are 17% wider. Where the ionised vacancy barely stays at its site, how far it settles depends on the search. ", "lab_check": "We found no measured thermodynamic level or formation energy of this defect in an amorphous film, so those and their trends with composition are unchecked. In crystalline ZnO, each method makes the vacancy deep, with no stable +1 charge, as is observed. Its filled level's depth there was 32% (1.0 eV) less than its absorption peak's energy in HSE06, which misses our bar of 0.8 eV, and 9 to 11% less in DD-PBE0 and HISS. With no bar set, 53 neutral vacancies' filled levels in amorphous InGaZnO₄ were compared with the mean optical depths of states in two sorts of transistor, which were put down to vacancies only by comparison with DFT. On average HSE06's were 17 and 31% too shallow, DD-PBE0's 36 and 13% too deep, and HISS's within 15%. HSE06's gap of amorphous InGaZnO₄ is 21% under measured ones, and DD-PBE0's and HISS's are 8 to 9% over.", "cell": {"atoms": "In12 Ga36 Zn24 O96", "side_Å": 12.78, "film's_density_g/cm³": 5.48}, "site": "cell 3, site 119 (InGaZn), an O that was chosen at random, apart from its cell's others", "that_O_in_the_perfect_film": {"its_metals_(and_how_many_O_each_has)": "Ga at 1.84 Å (4 O), Zn at 1.88 Å (3 O), In at 2.22 Å (6 O)", "Bader_charge_e": -1.3, "electron's_potential_energy_over_the_mean_at_O_eV": -0.0, "atoms_within_3.5_Å_xyz": "O 0.00 0.00 0.00; Ga 1.32 -1.06 0.74; Zn -0.36 -0.28 -1.82; In -1.60 1.39 0.68; O -2.72 -0.21 -0.21; O 2.69 -1.06 -0.64; O 1.28 -0.87 2.62; O 1.05 -2.86 0.54; Ga -2.43 -1.95 0.31; O -0.87 1.35 2.69; O -0.35 3.08 0.58; O 1.93 1.68 -1.91; Ga 3.03 0.81 -0.74; Zn -0.66 -0.73 3.07; O 2.88 1.01 1.08; O -1.74 -1.93 1.98; O -1.78 0.49 -2.79; O 0.89 -1.01 -3.07; Zn 0.76 3.11 -1.04"}, "cell's_gap_eV": {"r²SCAN": 1.78, "HSE06": 2.94, "DD-PBE0": 4.08, "HISS": 3.87, "HSE06, relaxed": 3.0}, "calculated_static_permittivity_in_the_correction": 11.3, "charges": [{"charge": "+2", "starting_structures": "29, of which 7 went to another place or bonding", "film's_change": {"furthest_move": "Ga by 1.01 Å", "move_over_0.5_Å": "2 Ga, 4 Zn and 7 O", "bonds_broken": "2 Ga–O and 4 Zn–O", "bonds_made": "4 Ga–O and 5 Zn–O"}, "atoms_within_3.5_Å_xyz": "O -2.24 -0.14 -0.34; Zn -1.05 -0.97 -1.92; In -1.76 1.68 0.70; Ga 2.23 -1.21 1.15; O 1.17 -2.66 0.64; O 1.22 -0.74 2.69; O -0.20 2.99 0.55; O -1.02 1.28 2.60; Zn -0.69 -0.65 2.95; O 2.05 1.51 -1.84; O 0.65 -1.08 -2.90; O 2.89 -1.20 -0.68; Zn 0.81 2.93 -1.16; O 3.05 0.60 1.09; Ga -2.75 -1.77 0.48; O -1.79 0.61 -2.80; O -1.67 -2.83 -0.87; Ga 3.24 0.64 -0.81; O -1.91 -1.92 2.10", "formation_energy_eV": {"r²SCAN": 4.24, "HSE06": 4.5, "DD-PBE0": 5.49, "HISS": 5.56, "HSE06, relaxed": 4.58}, "of_which_the_images'_correction_in_r²SCAN_eV": 0.37, "a_lower_form_one_hop_away": {"hop": "the vacancy moves", "barrier_in_r²SCAN_eV": 0.63, "formation_energy_eV": {"r²SCAN": 3.04, "HSE06": 3.27, "DD-PBE0": 4.25, "HISS": 4.21}}}, {"charge": "+1", "starting_structures": "4, of which 2 gave electrons to the conduction band", "trapped_electrons": {"of_the_highest_filled_level": "Ga with 3 O has 27% (and gains 0.50 e), Zn with 4 O has 14% (and gains 0.12 e)", "closest_of_those_metals": "Ga–Zn at 2.97 Å, against 3.16 in the perfect film"}, "film's_change": {"furthest_move": "O by 0.71 Å", "move_over_0.5_Å": "3 O and 1 Zn", "bonds_broken": "2 Ga–O", "bonds_made": "3 Zn–O"}, "trapped_electrons'_Kohn–Sham_level_eV": {"r²SCAN": -1.13, "HSE06": -1.78, "DD-PBE0": -2.81, "HISS": -2.43, "HSE06, relaxed": -1.8}, "formation_energy_eV": {"r²SCAN": 4.62, "HSE06": 4.75, "DD-PBE0": 5.33, "HISS": 5.62, "HSE06, relaxed": 4.79}, "of_which_the_images'_correction_in_r²SCAN_eV": 0.12}, {"charge": "0", "starting_structures": "32, of which 6 gave electrons to the conduction band", "trapped_electrons": {"of_the_highest_filled_level": "Ga with 3 O has 22% (and gains 0.75 e), Zn with 3 O has 18% (and gains 0.40 e)", "closest_of_those_metals": "Ga–Zn at 2.53 Å, against 3.16 in the perfect film"}, "film's_change": {"furthest_move": "Zn by 0.61 Å", "move_over_0.5_Å": "1 Zn and 2 O", "bonds_broken": "1 Ga–O", "bonds_made": "2 Zn–O"}, "atoms_within_3.5_Å_xyz": "Zn -0.05 -0.12 -1.51; Ga 0.96 -1.17 0.56; In -1.78 1.54 0.75; O -2.56 -0.19 -0.20; O 1.53 1.41 -1.69; O 1.21 -0.89 2.48; O 2.66 -1.12 -0.56; Ga 2.89 0.77 -0.60; Ga -2.39 -1.97 0.28; O -0.36 3.04 0.60; O -1.49 0.57 -2.68; O -0.93 1.36 2.67; O 0.94 -3.00 0.54; Zn -0.66 -0.73 3.08; O -1.70 -1.95 1.95; O 2.88 1.17 1.18; O 0.91 -0.99 -3.05; Zn 0.69 3.14 -1.05", "trapped_electrons'_Kohn–Sham_level_eV": {"r²SCAN": -1.21, "HSE06": -1.89, "DD-PBE0": -2.9, "HISS": -2.5, "HSE06, relaxed": -1.89}, "formation_energy_eV": {"r²SCAN": 3.83, "HSE06": 3.66, "DD-PBE0": 3.75, "HISS": 4.11, "HSE06, relaxed": 3.65}}], "level_(+2/0)_from_the_conduction_edge_eV": {"r²SCAN": -0.2, "HSE06": -0.42, "DD-PBE0": -0.87, "HISS": -0.73, "HSE06, relaxed": -0.46}, "that_level_with_the_lower_forms_one_hop_away_eV": {"r²SCAN": 0.39, "HSE06": 0.19, "DD-PBE0": -0.25, "HISS": -0.05}, "stable_charge_at_the_conduction_edge,_before_any_hop": {"r²SCAN": "0", "HSE06": "0", "DD-PBE0": "0", "HISS": "0", "HSE06, relaxed": "0"}, "those_methods_agree_on_it": true, "levels_with_every_charge_at_the_chosen_site_eV": {"(+2/+1)": {"r²SCAN": 0.38, "HSE06": 0.25, "DD-PBE0": -0.16, "HISS": 0.06, "HSE06, relaxed": 0.2}, "(+1/0)": {"r²SCAN": -0.79, "HSE06": -1.09, "DD-PBE0": -1.57, "HISS": -1.51, "HSE06, relaxed": -1.13}}, "correlation_energy_U_there,_the_second_electron's_level_less_the_first's_eV": {"r²SCAN": -1.17, "HSE06": -1.34, "DD-PBE0": -1.41, "HISS": -1.57, "HSE06, relaxed": -1.34}, "notes": ["In r²SCAN and HSE06, the other charge is the stable one after that hop."], "note_on_the_runs": "A run of rough relaxations has up to four, with the time of all and the steps of the longest.", "run_times": ["rough r²SCAN relaxations of a search, in our DFT code, 36 runs (167 to 168 atoms): 55 to 709 s each on 8 vCPUs (AMD EPYC, Intel Xeon).", "relaxations with a learned potential, and not DFT, 2 runs (167 atoms): 3 s each on one shared H100.", "r²SCAN relaxation and single point, in our DFT code, 5 runs (167 to 168 atoms): 222 to 484 s each on 8 vCPUs (AMD EPYC).", "single points in HSE06, DD-PBE0, HISS, with the search for lower states, in our DFT code, 4 runs (167 to 168 atoms): 39 to 90 s each on one H200.", "HSE06 relaxation and single point, in our DFT code, 4 runs (167 to 168 atoms): 19 to 50 s each on one H200.", "rough r²SCAN relaxations of a search, in our DFT code (167 atoms): 327 s on 4 vCPUs (AMD EPYC).", "the molecule O₂ in each method, in our DFT code (2 atoms): 68 s on one H200.", "r²SCAN force constants by finite differences, in our DFT code (168 atoms): 262 s on 8 vCPUs (Intel Xeon).", "single points in r²SCAN, HSE06, DD-PBE0, HISS, with the search for lower states, in our DFT code (168 atoms): 130 s on one H200.", "single points in HSE06, with the search for lower states, in our DFT code (168 atoms): 36 s on one H200."]}